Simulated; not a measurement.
{"fragment": "ZnI2", "formula": "ZnI2", "face": "Cu(111)", "about": "Part of a network of reactions for the thermal atomic layer deposition of Cu on itself. The slab was cut from the crystal at rev-vdW-DF2's lattice (a = 3.608 Å), and is 6.2 Å thick, with its lowest 50% of atoms held. In rev-vdW-DF2's tests of this slab with Cl, CO and an adatom, a finer k-mesh than the energies' moved an energy of adsorption by up to 0.02 eV (1.4%), a wider cell (where the site was the same) by 0.03 eV (2.2%), and more held layers by 0.04 eV (3.0%), where the percentages are of those energies' mean size.", "method": "Plane-wave PAW DFT. rev-vdW-DF2 made the structures and vibrations, from starts that learned potentials proposed, and r²SCAN+rVV10, optB88-vdW and RPBE are single points on those structures. optB88-vdW is close kin to rev-vdW-DF2, so their agreement shows little, and RPBE has no dispersion, so it binds large fragments too weakly. A star marks what is adsorbed. Each fragment is alone in its cell on a clean face, where a film that grows is crowded and rough. Energies are electronic, with no zero-point energy unless they say so. The slab is Cu64, with its lowest 32 atoms held, in a cell of 0.90 nm² by 22.5 Å, with a dipole correction. Its k-mesh is 2×2 shifted for structures and 4×4 shifted for energies, which are extrapolated from a Gaussian smearing of 0.2 eV. Each energy had a search for lower electronic states. rev-vdW-DF2's also tested for a magnet, and the other methods have spin only where it found one. Free molecules and solids were relaxed in rev-vdW-DF2 too, in cells and meshes of their own, and each method has one cutoff for them and the slab. Atoms count as bonded within 1.22 times the sum of their covalent radii plus 0.1 Å, and hollows of different stacking aren't told apart. Wavenumbers are with the slab held still, so by the reduced mass the stretch of a bond to one of its atoms is too low, by up to about half where that atom is much the lighter.", "search": "The learned potential PET-MAD relaxed 112 starts, which were made by docking it at random sites. It then tried 64 changes to the lowest. Another learned potential relaxed 144 more starts. DFT relaxed 6 of the proposed structures.", "known_errors": ["Against 9 binding energies of H, O and small molecules on Ru, Rh and Ir, derived from measurements, the mean absolute error was 0.33 eV (29% of the mean size) in rev-vdW-DF2, 0.49 (43%) in r²SCAN+rVV10, 0.33 (29%) in optB88-vdW and 0.29 (25%) in RPBE. In rev-vdW-DF2, all of them were too strong. RPBE's error is mostly that of NH₃ and two alkanes, which it binds too weakly or not at all. In rev-vdW-DF2, 7 differences between them of over 0.2 eV (0.61 on average) were 25% off, and 100% had the right sign. So rev-vdW-DF2 missed our pass mark (0.2 eV and 25%, with differences under 50% off and 85% right in sign). Trends between faces are barely tested. No measured case had a halogen, a precursor or a large ligand, or was on Mo or a compound.", "In all 26 whole reactions that were checked against tabulated enthalpies (of metal halides, carbonyls and RuO₄), all four methods put the way from the gaseous precursor to the film too far uphill, by a mean 1.6 to 1.9 eV a molecule (47% to 57% of the mean size). Their spread doesn't show this error, and how it's shared among the steps is unknown.", "A random 75 early fragments were searched again, about three times as hard and from another seed. In rev-vdW-DF2 that found a state over 0.1 eV lower (3% of a mean formation energy) in 6 of them, by at most 0.8 eV. The larger ones among them had had about 50 to 65 starts on PET-MAD, where later ones have 112."], "first_starts_that_became_something_else_on_PET-MAD": {"ZnI* + I*": 49, "Zn* + 2 I*": 29}, "adsorption_energy_eV": {"reaction": "ZnI2(g) → ZnI2*", "rev-vdW-DF2": -1.9, "r²SCAN+rVV10": -2.32, "optB88-vdW": -1.91, "RPBE": -0.52, "range": "1.80 eV, 108% of their mean size (0.42 eV without RPBE)", "signs": "agree"}, "formation_energy_eV": {"reaction": "Zn(solid) + 2 HI(g) → ZnI2* + H2(g)", "rev-vdW-DF2": -3.18, "r²SCAN+rVV10": -3.58, "optB88-vdW": -3.28, "RPBE": -2.1, "range": "1.48 eV, 49% of their mean size (0.40 eV without RPBE)", "signs": "agree"}, "desorption": {"about": "Whole, by detailed balance with an ideal gas, assuming that every collision sticks with no barrier, on 15 sites a nm². It may react sooner. The adsorbate's atoms vibrate harmonically on a rigid slab, with imaginary modes and those under 50 cm⁻¹ raised to that, which understates the entropy of what is loosely bound.", "°C": [200, 300, 400], "rev-vdW-DF2_zero_point_change_on_adsorbing_eV": 0.0, "free_energy_of_adsorption_at_10_Pa_eV": {"rev-vdW-DF2": [-0.72, -0.48, -0.25], "r²SCAN+rVV10": [-1.14, -0.91, -0.67], "optB88-vdW": [-0.73, -0.5, -0.26], "RPBE": [0.66, 0.9, 1.13]}, "log10_rate_constant_per_s": {"rev-vdW-DF2": [-4.0, -0.6, 1.7], "r²SCAN+rVV10": [-8.5, -4.4, -1.5], "optB88-vdW": [-4.1, -0.7, 1.6], "RPBE": [10.7, 11.5, 12.0], "range": [19.2, 15.9, 13.5], "range_without_RPBE": [4.5, 3.8, 3.2]}}, "in_rev-vdW-DF2": {"bonded": "Zn to 3 Cu; I to 2 Cu (×2)", "bonds_to_the_slab_Å": {"Zn1–Cu(s)": [2.45, 2.45, 2.54], "I2–Cu(s)": [2.7, 2.72], "I3–Cu(s)": [2.7, 2.73]}, "own_bonds_Å": {"Zn1–I2": 3.12, "Zn1–I3": 3.1}, "bader_charge_e": -0.3, "bader_charges_e": {"Zn1": 0.3, "I2": -0.3, "I3": -0.3}, "work_function_eV": {"clean": 5.02, "with_it": 4.72}, "d_band_centre_of_the_bonded_atoms_when_clean_eV": -2.44, "largest_move_of_a_slab_atom_Å": 0.06, "wavenumbers_cm-1": "11 31 35 46 52 64 95 104 152", "structure_Å": "Zn1 0.00 0.00 1.95; I2 1.15 2.86 2.43; I3 -1.88 -2.41 2.43; Cu(s) 1.22 0.76 -0.03; Cu(s) -1.37 0.79 -0.03; Cu(s) -0.05 -1.44 -0.04; Cu(s) -0.11 3.01 0.04; Cu(s) 2.49 2.98 0.06; Cu(s) -1.33 -3.64 0.06; Cu(s) -2.66 -1.41 0.04"}, "doubts": ["Some of these results are doubtful; see the notes after them."], "notes_on_the_results": {"doubts": ["In DFT 5 of its 6 starts didn't stay whole, and the lowest of those became Zn* + 2 I*, so this minimum may be a high and short-lived one, whose energy is no guide to how strongly the face binds it."]}, "run_times": ["a search for a fragment's poses with the learned potential PET-MAD (67 atoms): 268 s on 16 vCPUs (Intel Xeon).", "relaxations with a learned potential, and not DFT (67 atoms): 15 s on one shared H100.", "rev-vdW-DF2 relaxation of a slab, 7 runs (64 to 67 atoms): 33 to 157 s each on 16 vCPUs (AMD EPYC, Intel Xeon).", "rev-vdW-DF2 single point on a slab, with a search for lower electronic states, 3 runs (64 to 67 atoms): 61 to 810 s each on 16 vCPUs (AMD EPYC, Intel Xeon).", "r²SCAN+rVV10 single point on a slab, with a search for lower electronic states, 2 runs (64 to 67 atoms): 156 to 168 s each on 16 vCPUs (AMD EPYC).", "optB88-vdW single point on a slab, with a search for lower electronic states, 2 runs (64 to 67 atoms): 51 to 52 s each on 16 vCPUs (AMD EPYC).", "RPBE single point on a slab, with a search for lower electronic states, 2 runs (64 to 67 atoms): 42 to 92 s each on 16 vCPUs (AMD EPYC, Intel Xeon).", "rev-vdW-DF2 force constants of an adsorbate by finite differences in the DFT code (67 atoms): 327 s on 16 vCPUs (Intel Xeon)."]}